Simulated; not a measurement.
{"formula": "Y2CuGeBi", "space_group": "P6_3/mmc", "property": "relaxed structure and formation energy", "method": {"name": "r²SCAN", "program": "dft", "known_error": "On compounds other than oxides and halides in our tests, it missed measured formation enthalpies by 0.06 eV per atom and volumes by 1.6% on average. Its competing phases and elements may have used any of our builds. Put on one zero, their energies agreed within 0.13 meV per atom in nine of ten, but about one magnetic run in fifty ended in another state."}, "notes": ["A learned potential took the relaxation's first steps, and DFT finished it. No distortion of lower symmetry was looked for, except any that an order of spins or orbitals brings, so the crystal may be unstable against one.", "The values with spin–orbit coupling rest on a further run, with no atom moved. All the others leave it out.", "The hull is built from a list of measured and predicted phases of these elements, in the same method. Most of those were relaxed by a learned potential and then loosely by DFT, which in a few left the potential's cell as it was.", "In our tests the cohesive energies of 22 transition metals missed by 0.4 eV per atom on average, and a compound carries its elements' errors in proportion.", "Without spin–orbit coupling, which lowers free atoms of Tl, Pb, Bi and Po, the cohesive energy is too high.", "The states at the Fermi level are averaged over about 0.1 eV.", "Our list of phases has no other structure of this formula, so none was compared."], "values": {"formation_energy_eV_per_atom": -0.886, "energy_above_hull_meV_per_atom": 25, "cohesive_energy_eV_per_atom": 4.55, "band_gap_eV": 0.0, "states_at_fermi_level_per_eV_per_atom": 0.21, "unenhanced_sommerfeld_coefficient_mJ_per_K2_per_mol_of_atoms": 0.5, "density_g_per_cm3": 7.29, "volume_Å3_per_atom": 23.82, "magnetic_order": "none", "formation_energy_with_spin_orbit_eV_per_atom": -0.878, "band_gap_with_spin_orbit_eV": 0.0, "states_at_fermi_level_with_spin_orbit_per_eV_per_atom": 0.23, "dimensions_of_bonding": 3, "is_polar": false, "nearest_neighbours_Å": {"Cu–Ge": 2.46, "Y–Cu": 3.1, "Y–Bi": 3.11}, "neighbours": {"Y": "3 Cu at 3.10 Å, 3 Ge at 3.10 Å and 3 Bi at 3.11 Å", "Cu": "3 Ge at 2.46 Å and 6 Y at 3.10 Å", "Ge": "3 Cu at 2.46 Å and 6 Y at 3.10 Å", "Bi": "6 Y at 3.11 Å [octahedron, angles 87 to 93°]"}, "shortest_distances_of_other_pairs_Å": {"Y–Y": 3.75, "Cu–Bi": 3.78}, "lowest_mixture_of_other_formulas": [{"formula": "YCuGe", "space_group": "P6_3/mmc", "share_of_atoms": 0.6, "formation_energy_eV_per_atom": -0.766, "structure_is_by_analogy": true}, {"formula": "YBi", "space_group": "Fm-3m", "share_of_atoms": 0.4, "formation_energy_eV_per_atom": -1.128, "structure_is_from": "the Materials Project"}], "energy_above_that_mixture_meV_per_atom": 25}, "structure": {"cell": {"a": 4.266, "c": 15.111}, "sites": [["Y", "4f", "1/3", "2/3", 0.6259], ["Cu", "2b", 0, 0, 0.25], ["Ge", "2c", "1/3", "2/3", 0.25], ["Bi", "2a", 0, 0, 0]], "relaxed_in": "r²SCAN", "before_relaxation": {"source": "a calculated one, made by putting other elements into a structure from the Materials Project or the Crystallography Open Database and relaxing it with the learned potential PET-OMat", "space_group": "P6_3/mmc", "cell": {"a": 4.31, "c": 14.91}, "sites": [["Y", "4f", "1/3", "2/3", 0.6262], ["Cu", "2b", 0, 0, 0.25], ["Ge", "2c", "1/3", "2/3", 0.25], ["Bi", "2a", 0, 0, 0]]}}, "notes_on_the_results": {"notes": ["The formation energy is relative to hcp Y (ferromagnetic in r²SCAN, unlike the real metal; the moments lower that metal by about 40 meV per Y atom), fcc Cu, diamond Ge and rhombohedral Bi.", "No lower state came from starting with parallel spins.", "Its electrons could fill whole bands, but these overlap the next by at least 0.94 eV."]}, "run_times": {"relaxation_and_ground_state": ["r²SCAN single point, 5 runs (10 atoms): from 7 s (72 k-points, spin-polarised) to 24 s (576 k-points) on 4 vCPUs, summing to 71 s.", "r²SCAN relaxation (10 atoms, 243 k-points, 4 steps): 19 s on 4 vCPUs (Intel Xeon).", "r²SCAN single point with band energies (10 atoms, 243 k-points, bands at 108 k-points): 33 s on 4 vCPUs (Intel Xeon Platinum 8488C).", "r²SCAN single point with density of states (10 atoms, 98 k-points, 784-point k-mesh for the density of states): 15 s on 4 vCPUs (Intel Xeon 6975P-C).", "r²SCAN+SOC single point with density of states (10 atoms, 98 k-points, 784-point k-mesh for the density of states): 3 s on one H100 GPU.", "Together these used 9.2 vCPU-minutes and 3 s of an H100."]}}